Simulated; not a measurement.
{"formula": "Y2ScAs3", "space_group": "P-3m1", "property": "orbital make-up of the electronic states", "method": {"name": "r²SCAN, with Löwdin's projections of the states", "program": "our DFT code", "known_error": "In our tests on 61 crystals, our DFT code and VASP agreed within 0.05 eV on a centre and 1 point on a share nine times in ten, but another choice of orbitals often changes a share by 10 to 60% of itself, and typically moves a centre by 0.1 eV, or by 0.3 for an early metal's d and 0.7 for a metal's p."}, "notes": ["Our DFT code projects the states on free atoms' orbitals, made orthogonal by Löwdin's method, and our own script averages over energy, so counts and shares are approximate.", "A shell's centre is the mean energy of the middle 80% of its filled states, over all its element's atoms, and its marks are the means around their 10% and 90% points. Its count includes its share of the bonds, so a formally empty shell has one too.", "Energies are from the Fermi level, and states are counted down to −17 eV. A shell may have gaps between its marks, so its centre is a mean and needn't be a level. Weight in a distant band can pull a mark far out, and the centre too.", "Densities of states are of both spins, and are converged to about 5%, except beside narrow peaks and in dips. Those at the Fermi level are averaged over about 0.1 eV, so beside a steep edge they take in its tail.", "The rest of the states lies in shells that aren't named, such as most elements' outer s, or in no orbital, as between the atoms. Most metals' empty p shells aren't projected on, so their neighbours' counts and shares take in part of that weight.", "The d shells of Y and Sc are wide enough to take in part of the neighbours' states, so their weight in the filled states and at the Fermi level can be too high."], "values": {"filled_shells": {"Y 4d": {"electrons_per_atom": 1.9, "centre_eV": null, "lower_mark_eV": null, "upper_mark_eV": -1.3}, "Sc 3d": {"electrons_per_atom": 1.7, "centre_eV": null, "lower_mark_eV": null, "upper_mark_eV": -1.2}, "As 4s": {"electrons_per_atom": 1.5, "centre_eV": -10.46, "lower_mark_eV": -11.0, "upper_mark_eV": -9.8}, "As 4p": {"electrons_per_atom": 4.0, "centre_eV": -2.38, "lower_mark_eV": -3.8, "upper_mark_eV": -1.2}}, "states_at_the_fermi_level_per_eV_per_atom": 0.088, "mean_states_per_eV_per_atom_in_ranges_from_the_fermi_level": {"−1.5 to 0 eV": 0.33, "−0.3 to 0 eV": 0.078, "0 to 0.3 eV": 0.092, "0 to 1.5 eV": 0.23}, "shares_at_the_fermi_level_percent": {"As 4p": 41, "Y 4d": 37, "Sc 3d": 19, "the rest": 3}, "states_at_the_fermi_level_per_eV_per_atom_of_its_element": {"Y 4d": 0.098, "Sc 3d": 0.1, "As 4s": 0.0, "As 4p": 0.073}}, "structure": {"cell": {"a": 4.041, "c": 9.879}, "sites": [["Y", "2d", "1/3", "2/3", 0.3274], ["Sc", "1a", 0, 0, 0], ["As", "1b", 0, 0, 0.5], ["As", "2d", "1/3", "2/3", 0.8461]], "relaxed_in": "r²SCAN", "starting_structure": "a calculated one from the Open Quantum Materials Database"}, "ground_state": {"method": "r²SCAN", "program": "our DFT code", "energy_above_hull_meV_per_atom": 15, "magnetic_order": "none"}, "notes_on_the_results": {"notes": ["Part of Y 4d lies far down, among the s bands, which pull its lower mark down to −9.2 eV, and can pull its centre too, which comes out at −2.93 eV, so neither is given as a value.", "Part of Sc 3d lies far down, among the s bands, which pull its lower mark down to −6.9 eV, and can pull its centre too, which comes out at −2.29 eV, so neither is given as a value.", "Within 1.5 eV of the Fermi level the density of states, per eV and atom and averaged over about 0.1 eV, is highest (0.88) at the lower end of that range. Within 1.5 eV of the Fermi level it is lowest (0.077) at −0.20 eV."]}, "run_times": {"this_property": ["Our DFT code, r²SCAN single point with density of states (6 atoms, 400 k-points, 2,527-point k-mesh for the density of states): 12 s on 16 vCPUs (AMD EPYC)."]}}